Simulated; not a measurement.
{"formula": "Sr5(PO4)3Cl", "space_group": "P6_3/m", "property": "large polarons", "method": {"name": "r²SCAN, by Fröhlich's model and Feynman's solution of it, from the band masses, the Born charges and the vibrations at Γ", "program": "dft", "known_error": "In our tests on six simple semiconductors and halides, the electrons' coupling lay within 20% of the value that follows from measurements in five (listed by Devreese, arXiv:cond-mat/0004497) and was half of it in CuCl (whose measured phonon we took from memory), and holes, edges of d or f bands and compounds of Pb, Bi or Po weren't tested."}, "notes": ["Masses are in electron masses, at the polar phonons' energy from each band edge, and α is the Fröhlich coupling. The model leaves out short-range forces, which can trap a carrier whatever its α.", "The remaining notes are on the crystal's structure and ground state.", "The gap in r²SCAN is typically 20 to 30% too narrow, by our tests."], "structure": {"cell": {"a": 9.898, "c": 7.191}, "sites": [["Sr", "4f", "1/3", "2/3", 0.0012], ["Sr", "6h", 0.008, 0.2572, 0.25], ["P", "6h", 0.4073, 0.3721, 0.25], ["O", "6h", 0.1435, 0.6622, 0.25], ["O", "6h", 0.533, 0.1209, 0.25], ["O", "12i", 0.0894, 0.3561, 0.5763], ["Cl", "2b", 0, 0, 0]], "relaxed_in": "r²SCAN", "starting_structure": "a measured one from the Crystallography Open Database"}, "values": {"electron_frohlich_coupling": 3.14, "electron_polaron_binding_meV": 149, "electron_polaron_mass_m_e": 0.96, "hole_frohlich_coupling": null, "hole_polaron_binding_meV": null, "hole_polaron_mass_m_e": null, "mean_longitudinal_polar_phonon_meV": 46}, "ground_state": {"method": "r²SCAN", "program": "dft", "energy_above_hull_meV_per_atom": 0, "magnetic_order": "none"}, "notes_on_the_results": {"notes": ["ε∞ is 2.83 and ε₀ is 9.47, and 1/ε∞ − 1/ε₀, as a mean over directions, is 0.247. The longitudinal polar modes that screen most lie between 23 and 136 meV. One mean stands for them only roughly.", "Electrons, at Γ: the conductivity mass is 0.49, and α uses ⟨√m⟩² = 0.48. Summed over the polar modes, α is 3.14, and with a mean phonon of 46 meV the length √(ħ/2mω) is 13.1 Å. The polaron is bound by 149 meV, and its mass is 0.96.", "Holes, at M: the conductivity mass is 6.0, and α uses ⟨√m⟩² = 7.0. Summed over the polar modes, α is 12.03, and with a mean phonon of 45 meV the length √(ħ/2mω) is 3.5 Å. The polaron is bound by 827 meV, and its mass is 2800. With the band's anisotropy, the coupling adds to the polaron's mass, to first order, as α = 15.31 would in a round band. By direction and band, the masses run from about 3.2 to 62 or more, so one mass stands for them only roughly. The polaron's binding and mass are unsure, since so strongly coupled a carrier may well trap itself and hop, which a large polaron's model doesn't describe. None of these numbers for the holes counts as a value, since in some directions their band turns back short of the energy at which its mass is fitted, so that the fitted masses jump from one direction to the next.", "Each band within 0.12 eV of an edge is calculated out to 0.4 Å⁻¹ from it, and interpolated smoothly between the calculated directions. The conductivity mass is from the carriers' mean squared speed in those bands, by Boltzmann's weights. Their kT is set to two fifths of the phonons' energy, so that a parabolic band's current would be carried at that energy.", "For the coupling and the range of masses, a band is taken as a parabola in each direction, which understates α and the polaron's mass where it flattens further out. Where it doesn't reach the phonons' energy, the parabola is fitted where it comes nearest to that, and is rough. In the coupling, a split-off band counts by its Boltzmann factor at 300 K, or is left out if it's over 0.04 eV away and flat in some direction. A polaron's mass is the conductivity mass times the factor that Feynman's whole solution gives for the ellipsoid that best fits its band."]}, "run_times": {"this_property": ["r²SCAN DFPT Γ-point phonons, permittivity and Born charges with their ground state (42 atoms, 36 k-points, further k-points of its own for the field's response): 2.7 min on 16 vCPUs (Intel Xeon).", "r²SCAN single point with band energies, 2 runs (42 atoms, 36 k-points): 29 s (bands at 91 k-points) and 32 s (bands at 49 k-points) on 16 vCPUs.", "Together these used 60 vCPU-minutes."]}}